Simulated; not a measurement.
{"series": "dissociative adsorption, as the crystal changes (reaction: GeH₃CH₃(g) → GeH₂CH₃* + H*; face: (111)-2×2 with adatoms; cover of the other sites: none; site: an adatom and the nearest rest atom)", "what_changes": "the crystal", "about": "These values are gathered from the members' own records, and the series may have further members that aren't given here. A pair of members is compared in the methods that have both. The methods disagree on it if two put it in opposite orders, each by more than any stated margin, and it's otherwise too close to tell if one is within that margin. Signs are counted likewise. A percentage is null where the mean size is within the margin. Agreement between methods doesn't show that they're right.", "quantities": [{"quantity": "the barrier from the lowest earlier minimum on the surface to the saddle, in eV", "methods_and_checks": ["Plane-wave PAW DFT on slabs in the DFT code, with no zero-point terms. A learned potential proposed the structures, r²SCAN+rVV10 converged them, and any other method is a single point on those. This sort of step missed our check against measurements. Against 3 measured activation energies of hydrides' and HCl's sticking on Si(001) and Ge(001), with zero-point terms added and the lowest of our mechanisms for each, r²SCAN+rVV10 was off by 0.33 eV on average (98% of their mean size), and too low in each. On the same structures the error was 0.26 eV (77%) in HSE06-D3(BJ), 0.21 eV (62%) in rev-vdW-DF2, 0.19 eV (57%) in RPBE. An apparent activation energy of sticking is only a rough measure of the saddle's energy from the gas. RPBE has no dispersion term, so can put a state that dispersion binds, as it does a large adsorbed molecule, far too high. The methods' agreement is therefore also counted without it."], "members": [{"member": "Ge, at an adatom and the nearest rest atom (bare Ge and bare Ge)", "note": "Its own record lists a doubt.", "r²SCAN+rVV10": 0.76, "HSE06-D3(BJ)": 0.77, "rev-vdW-DF2": 0.84, "RPBE": 1.01}, {"member": "Si, at an adatom and the nearest rest atom (bare Si and bare Si)", "r²SCAN+rVV10": 0.76, "HSE06-D3(BJ)": 0.77, "rev-vdW-DF2": 0.75, "RPBE": 0.79}], "agreement": {"margin": 0.03, "all methods but RPBE": {"on_each_member's_sign": {"agree": 2, "disagree": 0}, "on_each_pair's_order": {"agree": 0, "disagree": 0, "too_close_to_tell": 1}}, "all methods": {"on_each_member's_sign": {"agree": 2, "disagree": 0}, "on_each_pair's_order": {"agree": 0, "disagree": 0, "too_close_to_tell": 1}}, "HSE06-D3(BJ) against r²SCAN+rVV10": {"on_each_member's_sign": {"agree": 2, "disagree": 0}, "on_each_pair's_order": {"agree": 0, "disagree": 0, "too_close_to_tell": 1}, "mean_difference": 0.01, "mean_absolute_difference_as_percent_of_the_mean_size": 1.3, "mean_absolute_difference_in_changes_between_members_as_percent_of_their_mean_size": null}, "rev-vdW-DF2 against r²SCAN+rVV10": {"on_each_member's_sign": {"agree": 2, "disagree": 0}, "on_each_pair's_order": {"agree": 0, "disagree": 0, "too_close_to_tell": 1}, "mean_difference": 0.035, "mean_absolute_difference_as_percent_of_the_mean_size": 5.9, "mean_absolute_difference_in_changes_between_members_as_percent_of_their_mean_size": null}, "RPBE against r²SCAN+rVV10": {"on_each_member's_sign": {"agree": 2, "disagree": 0}, "on_each_pair's_order": {"agree": 0, "disagree": 0, "too_close_to_tell": 1}, "mean_difference": 0.14, "mean_absolute_difference_as_percent_of_the_mean_size": 18.4, "mean_absolute_difference_in_changes_between_members_as_percent_of_their_mean_size": null}}}, {"quantity": "the largest rise on the whole way from the reactants to the products, any desorption included, in eV", "methods_and_checks": ["Plane-wave PAW DFT on slabs in the DFT code, with no zero-point terms. A learned potential proposed the structures, r²SCAN+rVV10 converged them, and any other method is a single point on those. This sort of step missed our check against measurements. Against 3 measured activation energies of hydrides' and HCl's sticking on Si(001) and Ge(001), with zero-point terms added and the lowest of our mechanisms for each, r²SCAN+rVV10 was off by 0.33 eV on average (98% of their mean size), and too low in each. On the same structures the error was 0.26 eV (77%) in HSE06-D3(BJ), 0.21 eV (62%) in rev-vdW-DF2, 0.19 eV (57%) in RPBE. An apparent activation energy of sticking is only a rough measure of the saddle's energy from the gas. RPBE has no dispersion term, so can put a state that dispersion binds, as it does a large adsorbed molecule, far too high. The methods' agreement is therefore also counted without it."], "members": [{"member": "Ge, at an adatom and the nearest rest atom (bare Ge and bare Ge)", "note": "Its own record lists a doubt.", "r²SCAN+rVV10": 0.76, "HSE06-D3(BJ)": 0.77, "rev-vdW-DF2": 0.84, "RPBE": 1.19}, {"member": "Si, at an adatom and the nearest rest atom (bare Si and bare Si)", "r²SCAN+rVV10": 0.76, "HSE06-D3(BJ)": 0.77, "rev-vdW-DF2": 0.75, "RPBE": 0.92}], "agreement": {"margin": 0.03, "all methods but RPBE": {"on_each_member's_sign": {"agree": 2, "disagree": 0}, "on_each_pair's_order": {"agree": 0, "disagree": 0, "too_close_to_tell": 1}}, "all methods": {"on_each_member's_sign": {"agree": 2, "disagree": 0}, "on_each_pair's_order": {"agree": 0, "disagree": 0, "too_close_to_tell": 1}}, "HSE06-D3(BJ) against r²SCAN+rVV10": {"on_each_member's_sign": {"agree": 2, "disagree": 0}, "on_each_pair's_order": {"agree": 0, "disagree": 0, "too_close_to_tell": 1}, "mean_difference": 0.01, "mean_absolute_difference_as_percent_of_the_mean_size": 1.3, "mean_absolute_difference_in_changes_between_members_as_percent_of_their_mean_size": null}, "rev-vdW-DF2 against r²SCAN+rVV10": {"on_each_member's_sign": {"agree": 2, "disagree": 0}, "on_each_pair's_order": {"agree": 0, "disagree": 0, "too_close_to_tell": 1}, "mean_difference": 0.035, "mean_absolute_difference_as_percent_of_the_mean_size": 5.9, "mean_absolute_difference_in_changes_between_members_as_percent_of_their_mean_size": null}, "RPBE against r²SCAN+rVV10": {"on_each_member's_sign": {"agree": 2, "disagree": 0}, "on_each_pair's_order": {"agree": 0, "disagree": 0, "too_close_to_tell": 1}, "mean_difference": 0.295, "mean_absolute_difference_as_percent_of_the_mean_size": 38.8, "mean_absolute_difference_in_changes_between_members_as_percent_of_their_mean_size": null}}}, {"quantity": "the saddle's energy from the gas, in eV", "methods_and_checks": ["Plane-wave PAW DFT on slabs in the DFT code, with no zero-point terms. A learned potential proposed the structures, r²SCAN+rVV10 converged them, and any other method is a single point on those. This sort of step missed our check against measurements. Against 3 measured activation energies of hydrides' and HCl's sticking on Si(001) and Ge(001), with zero-point terms added and the lowest of our mechanisms for each, r²SCAN+rVV10 was off by 0.33 eV on average (98% of their mean size), and too low in each. On the same structures the error was 0.26 eV (77%) in HSE06-D3(BJ), 0.21 eV (62%) in rev-vdW-DF2, 0.19 eV (57%) in RPBE. An apparent activation energy of sticking is only a rough measure of the saddle's energy from the gas. RPBE has no dispersion term, so can put a state that dispersion binds, as it does a large adsorbed molecule, far too high. The methods' agreement is therefore also counted without it."], "members": [{"member": "Ge, at an adatom and the nearest rest atom (bare Ge and bare Ge)", "note": "Its own record lists a doubt.", "r²SCAN+rVV10": 0.45, "HSE06-D3(BJ)": 0.33, "rev-vdW-DF2": 0.55, "RPBE": 1.19}, {"member": "Si, at an adatom and the nearest rest atom (bare Si and bare Si)", "r²SCAN+rVV10": 0.43, "HSE06-D3(BJ)": 0.3, "rev-vdW-DF2": 0.4, "RPBE": 0.92}], "agreement": {"margin": 0.03, "all methods but RPBE": {"on_each_member's_sign": {"agree": 2, "disagree": 0}, "on_each_pair's_order": {"agree": 0, "disagree": 0, "too_close_to_tell": 1}}, "all methods": {"on_each_member's_sign": {"agree": 2, "disagree": 0}, "on_each_pair's_order": {"agree": 0, "disagree": 0, "too_close_to_tell": 1}}, "HSE06-D3(BJ) against r²SCAN+rVV10": {"on_each_member's_sign": {"agree": 2, "disagree": 0}, "on_each_pair's_order": {"agree": 0, "disagree": 0, "too_close_to_tell": 1}, "mean_difference": -0.125, "mean_absolute_difference_as_percent_of_the_mean_size": 28.4, "mean_absolute_difference_in_changes_between_members_as_percent_of_their_mean_size": null}, "rev-vdW-DF2 against r²SCAN+rVV10": {"on_each_member's_sign": {"agree": 2, "disagree": 0}, "on_each_pair's_order": {"agree": 0, "disagree": 0, "too_close_to_tell": 1}, "mean_difference": 0.035, "mean_absolute_difference_as_percent_of_the_mean_size": 14.8, "mean_absolute_difference_in_changes_between_members_as_percent_of_their_mean_size": null}, "RPBE against r²SCAN+rVV10": {"on_each_member's_sign": {"agree": 2, "disagree": 0}, "on_each_pair's_order": {"agree": 0, "disagree": 0, "too_close_to_tell": 1}, "mean_difference": 0.615, "mean_absolute_difference_as_percent_of_the_mean_size": 139.8, "mean_absolute_difference_in_changes_between_members_as_percent_of_their_mean_size": null}}}, {"quantity": "the adsorption energy, in eV", "methods_and_checks": ["Plane-wave PAW DFT on slabs in the DFT code, with no zero-point terms. A learned potential proposed the structures, r²SCAN+rVV10 converged them, and any other method is a single point on those. This sort of step missed our check against measurements. Against 3 measured activation energies of hydrides' and HCl's sticking on Si(001) and Ge(001), with zero-point terms added and the lowest of our mechanisms for each, r²SCAN+rVV10 was off by 0.33 eV on average (98% of their mean size), and too low in each. On the same structures the error was 0.26 eV (77%) in HSE06-D3(BJ), 0.21 eV (62%) in rev-vdW-DF2, 0.19 eV (57%) in RPBE. An apparent activation energy of sticking is only a rough measure of the saddle's energy from the gas. RPBE has no dispersion term, so can put a state that dispersion binds, as it does a large adsorbed molecule, far too high. The methods' agreement is therefore also counted without it."], "members": [{"member": "Ge, at an adatom and the nearest rest atom (bare Ge and bare Ge)", "note": "Its own record lists a doubt.", "r²SCAN+rVV10": -0.31, "HSE06-D3(BJ)": -0.44, "rev-vdW-DF2": -0.29, "RPBE": 0.18}, {"member": "Si, at an adatom and the nearest rest atom (bare Si and bare Si)", "r²SCAN+rVV10": -0.33, "HSE06-D3(BJ)": -0.48, "rev-vdW-DF2": -0.35, "RPBE": 0.13}], "agreement": {"margin": 0.03, "all methods but RPBE": {"on_each_member's_sign": {"agree": 2, "disagree": 0}, "on_each_pair's_order": {"agree": 0, "disagree": 0, "too_close_to_tell": 1}}, "all methods": {"on_each_member's_sign": {"agree": 0, "disagree": 2}, "on_each_pair's_order": {"agree": 0, "disagree": 0, "too_close_to_tell": 1}}, "HSE06-D3(BJ) against r²SCAN+rVV10": {"on_each_member's_sign": {"agree": 2, "disagree": 0}, "on_each_pair's_order": {"agree": 0, "disagree": 0, "too_close_to_tell": 1}, "mean_difference": -0.14, "mean_absolute_difference_as_percent_of_the_mean_size": 43.7, "mean_absolute_difference_in_changes_between_members_as_percent_of_their_mean_size": null}, "rev-vdW-DF2 against r²SCAN+rVV10": {"on_each_member's_sign": {"agree": 2, "disagree": 0}, "on_each_pair's_order": {"agree": 0, "disagree": 0, "too_close_to_tell": 1}, "mean_difference": 0.0, "mean_absolute_difference_as_percent_of_the_mean_size": 6.2, "mean_absolute_difference_in_changes_between_members_as_percent_of_their_mean_size": null}, "RPBE against r²SCAN+rVV10": {"on_each_member's_sign": {"agree": 0, "disagree": 2}, "on_each_pair's_order": {"agree": 0, "disagree": 0, "too_close_to_tell": 1}, "mean_difference": 0.475, "mean_absolute_difference_as_percent_of_the_mean_size": 148.4, "mean_absolute_difference_in_changes_between_members_as_percent_of_their_mean_size": null}}}, {"quantity": "the reaction energy, in eV", "methods_and_checks": ["Plane-wave PAW DFT on slabs in the DFT code, with no zero-point terms. A learned potential proposed the structures, r²SCAN+rVV10 converged them, and any other method is a single point on those. This sort of step missed our check against measurements. Against 3 measured activation energies of hydrides' and HCl's sticking on Si(001) and Ge(001), with zero-point terms added and the lowest of our mechanisms for each, r²SCAN+rVV10 was off by 0.33 eV on average (98% of their mean size), and too low in each. On the same structures the error was 0.26 eV (77%) in HSE06-D3(BJ), 0.21 eV (62%) in rev-vdW-DF2, 0.19 eV (57%) in RPBE. An apparent activation energy of sticking is only a rough measure of the saddle's energy from the gas. RPBE has no dispersion term, so can put a state that dispersion binds, as it does a large adsorbed molecule, far too high. The methods' agreement is therefore also counted without it."], "members": [{"member": "Ge, at an adatom and the nearest rest atom (bare Ge and bare Ge)", "note": "Its own record lists a doubt.", "r²SCAN+rVV10": -1.11, "HSE06-D3(BJ)": -1.33, "rev-vdW-DF2": -0.77, "RPBE": -0.3}, {"member": "Si, at an adatom and the nearest rest atom (bare Si and bare Si)", "r²SCAN+rVV10": -2.13, "HSE06-D3(BJ)": -2.36, "rev-vdW-DF2": -1.92, "RPBE": -1.41}], "agreement": {"margin": 0.03, "all methods but RPBE": {"on_each_member's_sign": {"agree": 2, "disagree": 0}, "on_each_pair's_order": {"agree": 1, "disagree": 0}}, "all methods": {"on_each_member's_sign": {"agree": 2, "disagree": 0}, "on_each_pair's_order": {"agree": 1, "disagree": 0}}, "HSE06-D3(BJ) against r²SCAN+rVV10": {"on_each_member's_sign": {"agree": 2, "disagree": 0}, "on_each_pair's_order": {"agree": 1, "disagree": 0}, "mean_difference": -0.225, "mean_absolute_difference_as_percent_of_the_mean_size": 13.9, "mean_absolute_difference_in_changes_between_members_as_percent_of_their_mean_size": 1.0}, "rev-vdW-DF2 against r²SCAN+rVV10": {"on_each_member's_sign": {"agree": 2, "disagree": 0}, "on_each_pair's_order": {"agree": 1, "disagree": 0}, "mean_difference": 0.275, "mean_absolute_difference_as_percent_of_the_mean_size": 17.0, "mean_absolute_difference_in_changes_between_members_as_percent_of_their_mean_size": 12.7}, "RPBE against r²SCAN+rVV10": {"on_each_member's_sign": {"agree": 2, "disagree": 0}, "on_each_pair's_order": {"agree": 1, "disagree": 0}, "mean_difference": 0.765, "mean_absolute_difference_as_percent_of_the_mean_size": 47.2, "mean_absolute_difference_in_changes_between_members_as_percent_of_their_mean_size": 8.8}}}]}